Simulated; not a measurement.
{"formula": "Zr3P", "space_group": "Pnma", "property": "optical response and colour of a metal", "method": {"name": "r²SCAN", "program": "dft", "known_error": "In our tests on 21 metals, its reflectance near 633 nm missed the measured one by 4 percentage points in the median, but by 19 to 28 in copper, TiN and AuAl₂, and in an earlier test by 38 in VN."}, "notes": ["The spectrum is that of independent particles, without local fields or spin–orbit coupling. The free electrons' damping isn't calculated, but taken as 0.1 eV. The transitions between bands are smeared by 0.1 eV, and their lifetimes, which would smooth peaks and dips, are left out.", "A reflectance is a flat surface's at normal incidence, and the colour is that of its mirror reflection in daylight. They and ε are means over polarisations. The film is free-standing and has that mean ε, and the sunlight is AM1.5G. The sphere is far smaller than the wavelength, and a value for a range is a mean over photon energy.", "The lowest plasmon is taken as the first energy at which ε₁ rises through zero with an ε₂ under 2, or under 5 if that zero is sharp. The strongest peak of energy loss can lie far higher. Over 8 eV ε₁ often grazes zero, so the plasmon can be many eV wide, and another zero could have counted. Its energy hasn't been tested against measurement."], "structure": {"cell": {"a": 6.858, "b": 8.368, "c": 5.556}, "sites": [["Zr", "4c", 0.0247, 0.25, 0.1205], ["Zr", "8d", 0.1885, 0.0444, 0.6342], ["P", "4c", 0.3894, 0.25, 0.9119]], "relaxed_in": "r²SCAN", "starting_structure": "a calculated one from the Alexandria database"}, "values": {"unscreened_plasma_energy_of_free_electrons_eV": 2.61, "least_unscreened_plasma_energy_over_polarisations_eV": 2.29, "polarisation_of_plasmon_and_onset": "along a", "lowest_plasmon_eV": 17.95, "interband_onset_eV": null, "reflectance_percent": {"450 nm": 51, "550 nm": 54, "633 nm": 55, "650 nm": 55}, "permittivity_at_633_nm": {"ε1": 1.6, "ε2": 24}, "interband_ε2": {"0.5 eV": 54, "0.75 eV": 41, "1 eV": 34, "1.25 eV": 33, "1.5 eV": 29, "2 eV": 23, "3 eV": 15, "5 eV": 9.0}, "colour_CIELAB": {"L*": 79, "a*": 0, "b*": 4, "C*": 4}, "sunlight_absorbed_by_an_opaque_piece_percent": 43, "daylight_through_a_10_nm_film_percent": 21, "width_of_hyperbolic_range_eV": 0.0, "absorption_of_a_small_sphere_in_water_um2_per_um3": {"400 to 700 nm": 14, "700 to 1350 nm": 4.5}, "mean_interband_ε2_from_800_to_2500_nm": 37}, "ground_state": {"method": "r²SCAN", "program": "dft", "energy_above_hull_meV_per_atom": 19, "magnetic_order": "none"}, "notes_on_the_results": {"notes": ["The free electrons' plasma energy is 2.61 eV (2.8 along a, 2.7 along b and 2.3 along c). The plasmon is given for light polarised along a, where the crystal conducts best. That polarisation's ε₁ first rises through zero at 0.53 eV, but with an ε₂ of 51 that is too damped to count as a plasmon. The lowest zero that is sharp, or has little loss, is the plasmon at 17.95 eV.", "For light polarised along a, the ε₂ of the transitions between bands is already over 1 at 0.3 eV, the lowest energy that is looked at, so no onset is given. A clear window, in which it stays under 1 just above the plasmon, is looked for only where the plasmon lies under 5 eV.", "At 633 nm, by axis, ε is 3.4 + 24i along a, −0.58 + 21i along b and 2.0 + 26i along c.", "The absorption of a small sphere of it in water has no strong, clear peak between 0.5 and 5 eV, but rises to 51 μm² per μm³ by 5 eV. The sphere's plasmon needs ε₁ near −3.5 and a small ε₂.", "From 2.46 eV to 3.50 eV, ε₁ is negative for one polarisation and positive for another, and that is the widest of several such stretches. But to count as hyperbolic it has to be larger in size than ε₂ in both, and no such range is 0.05 eV wide. Within that stretch it comes nearest at 3.12 eV, where ε is −0.05 + 13i along a, 1.6 + 14i along b and −4.8 + 15i along c.", "The remaining notes are on the crystal's structure and ground state.", "The crystal lies 19 meV per atom above another structure of this formula, one from the Materials Project in space group P4_2/n."]}, "run_times": {"this_property": ["r²SCAN single point with independent-particle optics (16 atoms, 200 k-points, 100-point k-mesh for the optics, 236 bands, k·p interpolation between the k-points): 31 s on 16 vCPUs (AMD EPYC)."]}}